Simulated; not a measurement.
{"formula": "IrTe6Br3", "space_group": "R-3c", "property": "Bader charges", "method": {"name": "r²SCAN+rVV10, with Bader's analysis of the density", "program": "our DFT code", "known_error": "In our tests on over 100 crystals, our DFT code's and VASP's mean charges of an element differed by 0.01 e in the median, and by about 0.3 e at most, in perchlorates, where our DFT code's match a calculation with all the electrons."}, "notes": ["A Bader charge is not an oxidation state: in a salt it's usually smaller, and in an alloy it also counts how the atoms share the space.", "Our own script averages the atoms' charges, and gives any maximum of the density on a bond between two like atoms of a non-metal or metalloid to those atoms.", "The values leave out spin–orbit coupling.", "The remaining notes are on the crystal's structure and ground state.", "In our tests on compounds of Rh, Ir, Pd, Pt or Au with oxygen or a halogen, the gap in r²SCAN+rVV10 was typically 30 to 50% narrower than HSE06's, which may itself be too wide.", "With spin–orbit coupling a gap in r²SCAN+rVV10 is usually too narrow, so it needn't be nearer the real one than the gap without."], "caution": "The crystal's structure or ground state is in some doubt; see the notes after the results.", "structure": {"cell": {"a": 14.773, "c": 9.832}, "sites": [["Ir", "6a", 0, 0, 0.25], ["Te", "36f", 0.0746, 0.1715, 0.0951], ["Br", "18e", 0.7296, 0, 0.25]], "relaxed_in": "r²SCAN+rVV10", "starting_structure": "a calculated one from the Materials Project"}, "values": {"mean_charges_e": {"Ir": -0.32, "Te": 0.3, "Br": -0.49}, "mean_basin_volumes_Å3": {"Ir": 19.9, "Te": 30.5, "Br": 35.7}}, "ground_state": {"method": "r²SCAN+rVV10", "program": "our DFT code", "energy_above_hull_meV_per_atom": 0, "magnetic_order": "none"}, "notes_on_the_results": {"notes": ["The remaining notes are on the crystal's structure and ground state.", "The ground state's band edges weren't searched for again with spin–orbit coupling, so its gap with that may be too wide."]}, "run_times": {"this_property": ["Our DFT code, r²SCAN+rVV10 single point with Bader charges (20 atoms, 4×4×4 k-mesh): 14 s on 16 vCPUs (AMD EPYC)."]}}